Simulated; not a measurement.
{"material": "amorphous Si₅₆Al₄₄ oxynitride with 9% N", "family": "silicate glasses and oxynitrides", "design": {"base": "Al", "second": "Si", "second_percent": 56, "third": null, "third_percent": 0, "fourth": null, "fourth_percent": 0, "nitrogen": 9}, "nominal_atomic_percent": {"Al": 16.28, "N": 5.67, "O": 57.34, "Si": 20.72}, "method": "One cell of this glass, which learned potentials quenched from the melt and DFT then relaxed. One cell's values scatter about the glass's. Springs kept the hot anions from pairing. So fast a quench leaves more disorder than a real glass has, and the composition may really crystallise or unmix. VASP then calculated the cells in r²SCAN+rVV10 at one k-point, without spin. A cell counts as relaxed if no force is over 0.15 eV/Å. A learned potential proposes how the ions follow a strain or a field, and directions in which it slides are pinned. That can leave one cell's modulus a fifth too high. The moduli are Voigt's averages, an upper bound. Neighbours are counted within 1.32 times the cation's usual distance to its three nearest anions, and their means are over the cations. The mean bond length averages each kind of bond's median. The formation energy is from the elements' crystals and molecules, whose runs had their own cutoff and k-meshes, with no correction. The electrons' responses are plain r²SCAN's. The spectrum is of independent electrons on a finer mesh, with the empty bands raised by HSE06's shift. Tauc's line is fitted where α is 30,000 to 200,000 per cm, and no gap is given where it ends well below the cells' lowest transitions. The index is at 633 nm, from ε∞ in a finite field, with that spectrum's dispersion.", "check_against_measurements": {"summary": "Against measurements on dense films and bulk glasses of oxides and oxynitrides, this method's mean error, and its root-mean-square error in a change, were: density 1% low and 5% (45 cases); Young's modulus 18% low and 21% (29 cases); index 1% high and 3% (34 cases); dielectric constant κ 3% low and 37% (76 cases); Tauc gap 13% low and 23% (31 cases, and 1 with no value). Over amorphous materials of all sorts, they were 1% high and 2% for 50 bond lengths, and 1% high and 13% for 53 coordination numbers. No formation energy or thermal conductivity was compared.", "properties": {"density": {"bar": "met", "least_change_taken_as_resolved": "12%"}, "Young's modulus": {"bar": "missed, with an error in a change of 21% (23% among films), against a bar of 11% and 64% for predicting no change", "least_change_taken_as_resolved": "26%"}, "refractive index": {"bar": "missed, with an error in a change of 4.1% among films, against a bar of 3.5% and 19% for predicting no change", "least_change_taken_as_resolved": "7%"}, "dielectric constant κ": {"bar": "missed, with an error in a change of 37% (45% among films), against a bar of 15% and 90% for predicting no change", "least_change_taken_as_resolved": "57%"}, "Tauc gap": {"bar": "missed, with an error in a change of 23%, against a bar of 9% and 39% for predicting no change", "least_change_taken_as_resolved": "26%"}, "mean bond length": {"bar": "missed, with an error in a change of 2.7% among films, against a bar of 2% and 22% for predicting no change", "least_change_taken_as_resolved": "4%"}, "mean coordination number": {"bar": "missed, with an error in a change of 13% (15% among films), against a bar of 10% and 69% for predicting no change", "least_change_taken_as_resolved": "17%"}}}, "atoms_in_the_cell": {"Al": 16, "N": 6, "O": 57, "Si": 21}, "density_g_per_cm3": 2.515, "youngs_modulus_gpa": 100.851, "mean_coordination": 4.054, "mean_bond_length_angstrom": 1.704, "formation_energy_ev_per_atom": -2.812, "static_dielectric_constant": 5.564, "refractive_index": 1.577, "tauc_gap_ev": 5.647, "bulk_modulus_gpa": 66.536, "shear_modulus_gpa": 40.425, "electronic_dielectric_constant": 2.452, "hse06_gap_between_levels_at_gamma_ev": 4.709, "failures": [], "structure_from_the_learned_potential": {"cubic_cell_side_angstrom": 11.025, "positions_angstrom": {"Al": [[0.631, 2.715, 2.867], [5.976, 6.756, 4.108], [10.061, 9.67, 3.654], [9.869, 5.307, 5.773], [3.264, 3.911, 7.025], [1.368, 8.323, 3.74], [7.065, 9.386, 8.279], [0.771, 9.548, 6.615], [1.319, 5.874, 2.444], [10.729, 0.124, 8.691], [5.775, 3.804, 2.526], [7.475, 5.629, 1.441], [7.232, 9.649, 2.887], [2.965, 2.439, 1.24], [4.312, 8.933, 3.932], [4.577, 8.785, 9.047]], "N": [[5.214, 2.556, 3.743], [1.042, 0.167, 7.466], [3.914, 7.14, 8.548], [2.654, 3.643, 10.837], [2.849, 5.637, 6.401], [0.271, 9.234, 4.896]], "O": [[6.204, 8.695, 9.734], [7.641, 2.819, 7.896], [8.334, 5.397, 6.937], [7.191, 3.792, 1.249], [2.83, 8.918, 3.089], [0.439, 2.607, 9.736], [2.422, 0.836, 9.673], [8.048, 1.418, 1.897], [7.713, 8.05, 7.361], [8.662, 10.727, 3.688], [4.059, 9.876, 5.36], [7.306, 0.061, 8.388], [7.648, 1.936, 4.386], [9.087, 5.976, 1.836], [0.982, 1.993, 1.247], [4.364, 4.37, 8.265], [9.7, 3.589, 6.153], [3.813, 1.002, 0.821], [10.759, 0.306, 10.677], [3.642, 4.671, 3.972], [4.339, 3.834, 1.518], [2.643, 5.932, 1.317], [0.556, 4.402, 2.785], [6.049, 8.418, 3.516], [9.735, 4.352, 8.725], [8.554, 8.689, 9.957], [10.989, 5.957, 6.922], [6.36, 6.048, 8.436], [2.49, 2.457, 3.103], [10.446, 9.392, 8.335], [0.2, 7.331, 2.529], [10.99, 8.77, 10.861], [1.277, 5.007, 8.954], [10.239, 1.891, 3.454], [9.604, 6.161, 4.37], [7.256, 9.413, 1.148], [10.78, 10.17, 2.136], [6.332, 5.504, 2.87], [4.262, 7.103, 4.487], [9.506, 1.298, 8.648], [5.806, 0.748, 5.867], [1.816, 6.557, 4.067], [2.284, 2.756, 8.073], [8.883, 8.357, 3.176], [3.754, 0.6, 7.405], [10.393, 6.829, 9.313], [6.084, 10.951, 3.389], [9.611, 2.779, 0.466], [3.264, 2.809, 5.693], [3.876, 9.803, 10.169], [7.048, 6.853, 0.336], [4.684, 5.586, 10.569], [6.44, 6.412, 5.704], [1.891, 8.257, 7.112], [7.441, 1.879, 10.33], [1.911, 10.28, 0.691], [5.337, 9.594, 7.588]], "Si": [[7.162, 6.56, 7.111], [0.348, 10.078, 0.689], [6.143, 1.236, 4.335], [8.753, 1.32, 3.383], [2.354, 1.0, 8.058], [3.552, 4.899, 0.489], [4.749, 10.724, 6.507], [8.036, 2.455, 0.678], [10.099, 8.371, 9.582], [3.138, 5.973, 4.775], [4.856, 5.728, 8.948], [3.643, 3.026, 4.165], [7.927, 1.462, 8.806], [3.1, 10.974, 10.878], [8.813, 3.838, 7.472], [10.921, 1.945, 0.049], [2.765, 6.986, 7.379], [10.828, 5.538, 8.457], [7.256, 8.383, 10.972], [1.732, 3.528, 9.491], [9.661, 6.926, 2.974]]}}, "structure_relaxed_by_dft": {"cubic_cell_side_angstrom": 11.003, "positions_angstrom": {"Al": [[0.638, 2.703, 2.862], [5.962, 6.747, 4.101], [10.03, 9.648, 3.655], [9.857, 5.286, 5.753], [3.28, 3.892, 7.01], [1.367, 8.313, 3.743], [7.063, 9.355, 8.269], [0.747, 9.526, 6.616], [1.318, 5.873, 2.436], [10.713, 0.141, 8.663], [5.764, 3.805, 2.527], [7.464, 5.611, 1.432], [7.218, 9.631, 2.887], [2.962, 2.439, 1.241], [4.298, 8.914, 3.924], [4.565, 8.76, 9.028]], "N": [[5.207, 2.551, 3.737], [1.034, 0.189, 7.421], [3.905, 7.109, 8.545], [2.656, 3.641, 10.816], [2.846, 5.616, 6.392], [0.262, 9.212, 4.891]], "O": [[6.186, 8.671, 9.714], [7.605, 2.814, 7.869], [8.323, 5.371, 6.901], [7.171, 3.781, 1.249], [2.818, 8.915, 3.077], [0.44, 2.609, 9.708], [2.392, 0.831, 9.654], [8.035, 1.41, 1.903], [7.721, 8.032, 7.336], [8.634, 10.701, 3.702], [4.039, 9.85, 5.354], [7.281, 0.053, 8.368], [7.641, 1.941, 4.397], [9.08, 5.95, 1.822], [0.985, 1.993, 1.239], [4.381, 4.349, 8.248], [9.707, 3.566, 6.14], [3.814, 1.004, 0.814], [10.734, 0.311, 10.647], [3.631, 4.655, 3.964], [4.325, 3.831, 1.529], [2.645, 5.942, 1.316], [0.566, 4.393, 2.77], [6.031, 8.406, 3.504], [9.704, 4.341, 8.712], [8.528, 8.705, 9.912], [10.965, 5.951, 6.906], [6.372, 6.036, 8.43], [2.482, 2.444, 3.097], [10.443, 9.375, 8.297], [0.199, 7.329, 2.521], [10.961, 8.756, 10.833], [1.274, 5.013, 8.938], [10.23, 1.878, 3.455], [9.581, 6.148, 4.357], [7.243, 9.416, 1.143], [10.724, 10.155, 2.129], [6.326, 5.499, 2.864], [4.247, 7.094, 4.481], [9.478, 1.304, 8.627], [5.799, 0.742, 5.864], [1.806, 6.547, 4.065], [2.29, 2.756, 8.06], [8.848, 8.338, 3.164], [3.761, 0.592, 7.416], [10.348, 6.817, 9.296], [6.075, 10.933, 3.386], [9.586, 2.777, 0.46], [3.254, 2.785, 5.686], [3.857, 9.779, 10.142], [7.056, 6.845, 0.333], [4.702, 5.567, 10.56], [6.411, 6.391, 5.698], [1.894, 8.247, 7.106], [7.413, 1.876, 10.309], [1.898, 10.264, 0.697], [5.333, 9.552, 7.569]], "Si": [[7.16, 6.541, 7.092], [0.335, 10.064, 0.69], [6.133, 1.238, 4.334], [8.739, 1.315, 3.392], [2.346, 1.001, 8.033], [3.551, 4.896, 0.493], [4.742, 10.692, 6.502], [8.013, 2.446, 0.68], [10.074, 8.364, 9.548], [3.129, 5.956, 4.769], [4.866, 5.709, 8.938], [3.635, 3.011, 4.158], [7.895, 1.459, 8.782], [3.088, 10.953, 10.856], [8.798, 3.814, 7.45], [10.898, 1.949, 0.042], [2.758, 6.965, 7.373], [10.798, 5.529, 8.442], [7.242, 8.378, 10.948], [1.735, 3.53, 9.47], [9.64, 6.912, 2.959]]}}, "run_times": ["melt and quench on the learned potential PET-MAD-S 1.6 (with VASP's single points, to correct its pressure), 6 runs (100 atoms): 3,446 to 6,799 s each on 4 vCPUs (AMD EPYC, Intel Xeon).", "r²SCAN+rVV10 relaxation in VASP, 6 runs (100 atoms): 187 to 398 s each on 16 vCPUs (AMD EPYC, Intel Xeon).", "r²SCAN response to a field in VASP, 4 runs (100 atoms): 569 to 1,020 s each on 16 vCPUs (AMD EPYC, Intel Xeon).", "r²SCAN+rVV10 force constants in VASP, 4 runs (100 atoms): 376 to 492 s each on 16 vCPUs (Intel Xeon).", "r²SCAN+rVV10 elastic constants in VASP, 6 runs (100 atoms): 799 to 1,158 s each on 16 vCPUs (AMD EPYC, Intel Xeon).", "HSE06 levels in VASP, 4 runs (100 atoms): 97 to 143 s each on 16 vCPUs (AMD EPYC).", "r²SCAN optical spectrum in VASP, 4 runs (100 atoms): 344 to 546 s each on 16 vCPUs (AMD EPYC)."]}